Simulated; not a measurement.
{"formula": "Al2Te3", "space_group": "Cc", "property": "band gap under pressure", "method": {"name": "r²SCAN+rVV10, from cells of slightly less and more volume with the shape and atoms relaxed, at 0 K", "program": "dft", "known_error": "In our tests of r²SCAN on nine mostly stiff crystals without moments, the gap's dE/d ln V was on average 1.0 eV from the measured one and its dE/dP 7 meV per GPa, though a soft crystal's error per GPa can be many times that."}, "notes": ["The slopes leave out spin–orbit coupling, which can change them.", "The remaining notes are on the crystal's structure and ground state.", "The gap in r²SCAN+rVV10 is typically 20 to 30% too narrow, by our tests.", "With spin–orbit coupling a gap in r²SCAN+rVV10 is usually too narrow, so it needn't be nearer the real one than the gap without."], "caution": "Some of these results are doubtful; see the notes after them.", "structure": {"cell": {"a": 12.688, "b": 7.289, "c": 8.001, "beta": 120.5}, "sites": [["Al", "4a", 0, 0.0657, 0], ["Al", "4a", 0.1607, 0.4051, 0.4919], ["Te", "4a", 0.0237, 0.4184, 0.1069], ["Te", "4a", 0.2095, 0.0847, 0.6382], ["Te", "4a", 0.3627, 0.3961, 0.1146]], "relaxed_in": "r²SCAN+rVV10", "starting_structure": "a calculated one from the Materials Project"}, "values": {"gap_slope_with_pressure_meV_per_GPa": null, "gap_slope_with_log_volume_eV": null, "least_direct_gap_slope_with_log_volume_eV": 0.25, "hydrostatic_bulk_modulus_GPa": 29.3}, "ground_state": {"method": "r²SCAN+rVV10", "program": "dft", "energy_above_hull_meV_per_atom": 5, "band_gap_eV": 1.71, "band_gap_with_spin_orbit_eV": 1.59, "magnetic_order": "none"}, "notes_on_the_results": {"notes": ["With 2% less and more volume (steps of 0.02 in ln V), and the shape and atoms relaxed, the pressure changes by +0.62 and −0.55 GPa, which is a bulk modulus of 29.3 GPa. Each 1% of volume changes a by 0.41%, b by 0.34% and c by 0.26%, and the angles too.", "The r²SCAN+rVV10 gap changes by −48 meV when squeezed and by +27 meV when stretched. Those make no single slope, as the bottom of the conduction bands moves to another k-point when squeezed. The squeezed side alone gives a dE/d ln V of 2.38 eV and the stretched side 1.34, and neither counts as a result.", "The least direct gap changes by −5 meV when squeezed and by +5 meV when stretched, so its dE/d ln V is 0.25 eV and its dE/dP is −8.4 meV per GPa.", "A slope of under 1 eV in the volume is within the method's error, so even its sign is unsure.", "The remaining notes are on the crystal's structure and ground state.", "The crystal lies 5 meV per atom above another structure of this formula, one from the Materials Project in space group P2_1/c."]}, "run_times": {"this_property": ["r²SCAN+rVV10 relaxation in a fixed cell, 9 runs (10 atoms, 120 k-points): from 13 s (3 steps) to 27 s (4 steps) on 16 vCPUs (AMD EPYC), summing to 2.8 min.", "r²SCAN+rVV10 single point with band energies, 3 runs (10 atoms, bands at 51 k-points): from 8 s (36 k-points) to 10 s (3×3×3 k-mesh) on 16 vCPUs (AMD EPYC), summing to 27 s.", "Together these used 52 vCPU-minutes."]}}